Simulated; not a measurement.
{"formula": "Ba4MgGe2N6", "space_group": "Fddd", "property": "refractive index and optical absorption", "method": {"name": "r²SCAN by independent particles, moved to HSE06's gap, without excitons, local fields, phonons or spin–orbit coupling", "program": "dft", "known_error": "In our tests on 54 crystals with direct gaps over 1.2 eV, it missed the refractive index measured below the gap by 3% on average, while Abbe numbers were about a quarter too high, and absorption near the edge was often only half the measured."}, "notes": ["The onsets share the error of HSE06's gap. In our tests on 150 semiconductors to which it gave 1 to 4 eV, HSE06 missed the measured gap by 0.3 eV on average, and was up to about 1 eV too narrow in ionic ones.", "The remaining notes are on the crystal's structure and ground state.", "The gap in r²SCAN is typically 20 to 30% too narrow, by our tests."], "structure": {"origin_choice": 2, "cell": {"a": 8.175, "b": 11.362, "c": 20.719}, "sites": [["Ba", "16g", 0.125, 0.125, 0.2936], ["Ba", "16g", 0.125, 0.125, 0.4761], ["Mg", "8a", 0.125, 0.125, 0.125], ["Ge", "16e", 0.4624, 0.125, 0.125], ["N", "16f", 0.125, 0.5011, 0.125], ["N", "32h", 0.0759, 0.3677, 0.4457]], "relaxed_in": "r²SCAN", "starting_structure": "a guess, made by putting other elements into another crystal's structure, and relaxing or resizing it with learned potentials"}, "values": {"refractive_index_at_long_wavelengths": 2.33, "electronic_permittivity": 5.41, "refractive_index_at_589_nm": 2.46, "refractive_index_at_589_nm_by_polarisation": {"along a": 2.48, "along b": 2.43, "along c": 2.47}, "birefringence_at_long_wavelengths": 0.044, "birefringence_at_589_nm": 0.056, "abbe_number": 12, "onset_of_direct_absorption_at_1_per_μm_eV": 3.03, "onset_above_band_gap_eV": 0.2, "onset_of_direct_absorption_at_10_per_μm_eV": 3.5, "direct_absorption_at_589_nm_per_μm": 0, "efficiency_of_an_ideal_solar_cell_0.5_μm_thick_by_direct_absorption_percent": 4.2}, "ground_state": {"method": "r²SCAN", "program": "dft", "energy_above_hull_meV_per_atom": 0, "magnetic_order": "none"}, "notes_on_the_results": {"notes": ["Every transition is moved up by 0.59 eV, which makes the least direct gap 2.89 eV, as in HSE06. The band gap in HSE06 is 2.82 eV, and without phonons nothing is absorbed between the two.", "The transition across r²SCAN's least direct gap, at Γ, is forbidden or nearly so: its Kane energy 2|p|²/m is under 0.01 eV. The first transition at that point whose mean Kane energy is 1 eV or more lies 0.25 eV higher.", "Some polarisation reaches 1 per μm at 2.96 eV, and at 3.13 eV all of them do, a spread of 0.17 eV. By axis, it is first reached at 3.13 eV along a, 3.10 eV along b and 2.96 eV along c.", "Up to 10 eV, the mean ε₂, smoothed, has peaks of 5.5 at 4.4 eV and 6.0 at 6.1 eV.", "Sunlight (AM1.5G) offers 2.9 mA/cm² above the band gap of 2.82 eV, of which a film 500 nm thick on a mirror, with no reflection at its front, absorbs 1.8 by direct transitions. With only the radiative loss of a perfect absorber with that gap, a film's efficiency would be 4.2%."]}, "run_times": {"this_property": ["HSE06 single point with band energies (26 atoms, 24 k-points, bands at 3 k-points): 52 s on 16 vCPUs (AMD EPYC).", "r²SCAN single point with independent-particle optics, 2 runs (26 atoms, 48 k-points): 48 s (1 k-point for the optics, 81 empty bands) and 23 min (135 empty bands) on 4 vCPUs (AMD EPYC).", "Together these used 1.8 vCPU-hours."]}}